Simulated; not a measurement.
{"formula": "SrMg9Pt2", "space_group": "I4_1/amd", "property": "optical response and colour of a metal", "method": {"name": "r²SCAN", "program": "dft", "known_error": "In our tests on 21 metals, its reflectance near 633 nm missed the measured one by 4 percentage points in the median, but by 19 to 28 in copper, TiN and AuAl₂, and in an earlier test by 38 in VN."}, "notes": ["The spectrum is that of independent particles, without local fields or spin–orbit coupling. The free electrons' damping isn't calculated, but taken as 0.1 eV. The transitions between bands are smeared by 0.1 eV, and their lifetimes, which would smooth peaks and dips, are left out.", "A reflectance is a flat surface's at normal incidence, and the colour is that of its mirror reflection in daylight. They and ε are means over polarisations. The film is free-standing and has that mean ε, and the sunlight is AM1.5G. The sphere is far smaller than the wavelength, and a value for a range is a mean over photon energy.", "The lowest plasmon is taken as the first energy at which ε₁ rises through zero with an ε₂ under 2, or under 5 if that zero is sharp. The strongest peak of energy loss can lie far higher. Over 8 eV ε₁ often grazes zero, so the plasmon can be many eV wide, and another zero could have counted. Its energy hasn't been tested against measurement."], "structure": {"origin_choice": 2, "cell": {"a": 11.702, "c": 7.662}, "sites": [["Sr", "4a", 0, 0.75, 0.125], ["Mg", "4b", 0, 0.25, 0.375], ["Mg", "32i", 0.1233, 0.0513, 0.1974], ["Pt", "8d", 0, 0, 0.5]], "relaxed_in": "r²SCAN", "starting_structure": "a calculated one from the Alexandria database"}, "values": {"unscreened_plasma_energy_of_free_electrons_eV": 3.44, "least_unscreened_plasma_energy_over_polarisations_eV": 3.18, "polarisation_of_plasmon_and_onset": "across c", "lowest_plasmon_eV": 10.83, "interband_onset_eV": null, "reflectance_percent": {"450 nm": 66, "550 nm": 72, "633 nm": 74, "650 nm": 74}, "permittivity_at_633_nm": {"ε1": -15, "ε2": 13}, "interband_ε2": {"0.5 eV": 115, "0.75 eV": 66, "1 eV": 47, "1.25 eV": 29, "1.5 eV": 21, "2 eV": 13, "3 eV": 6.7, "5 eV": 2.8}, "plasmonic_quality_−ε1/ε2_at_633_nm": 1.1, "colour_CIELAB": {"L*": 88, "a*": -1, "b*": 5, "C*": 5}, "sunlight_absorbed_by_an_opaque_piece_percent": 25, "daylight_through_a_10_nm_film_percent": 31, "width_of_hyperbolic_range_eV": 0.0, "absorption_of_a_small_sphere_in_water_um2_per_um3": {"400 to 700 nm": 22, "700 to 1350 nm": 3.3}, "mean_interband_ε2_from_800_to_2500_nm": 50}, "ground_state": {"method": "r²SCAN", "program": "dft", "energy_above_hull_meV_per_atom": 39, "magnetic_order": "none"}, "notes_on_the_results": {"notes": ["The free electrons' plasma energy is 3.44 eV (3.6 across c and 3.2 along c). The plasmon is given for light polarised across c, where the crystal conducts best. With the transitions between bands, the lowest plasmon lies at 10.83 eV, where that polarisation's ε₁ rises through zero and ε₂, with the free electrons' part, is 0.68.", "For light polarised across c, the ε₂ of the transitions between bands is already over 1 at 0.3 eV, the lowest energy that is looked at, so no onset is given. A clear window, in which it stays under 1 just above the plasmon, is looked for only where the plasmon lies under 5 eV.", "At 633 nm, depending on the polarisation, it reflects 75% across c and 72% along c, a contrast of 3 points.", "The absorption of a small sphere of it in water has no strong, clear peak between 0.5 and 5 eV, but rises to 178 μm² per μm³ by 5 eV. The sphere's plasmon needs ε₁ near −3.5 and a small ε₂."]}, "run_times": {"this_property": ["r²SCAN single point with independent-particle optics (24 atoms, 160 k-points, 80-point k-mesh for the optics, 317 bands, k·p interpolation between the k-points): 58 s on 16 vCPUs (AMD EPYC)."]}}